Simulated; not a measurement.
{"formula": "HoAu", "space_group": "Cmcm", "property": "optical response and colour of a metal", "method": {"name": "r²SCAN", "program": "our DFT code", "known_error": "In our tests on 21 metals, its reflectance near 633 nm missed the measured one by 4 percentage points in the median, but by 19 to 28 in copper, TiN and AuAl₂, and in an earlier test by 38 in VN."}, "notes": ["The spectrum is that of independent particles, without local fields or spin–orbit coupling. The free electrons' damping isn't calculated, but taken as 0.1 eV. The transitions between bands are smeared by 0.1 eV, and their lifetimes, which would smooth peaks and dips, are left out.", "A reflectance is a flat surface's at normal incidence, and the colour is that of its mirror reflection in daylight. They and ε are means over polarisations. The film is free-standing and has that mean ε, and the sunlight is AM1.5G. The sphere is far smaller than the wavelength, and a value for a range is a mean over photon energy.", "r²SCAN puts the filled d bands of Au too high, so any transitions from them begin too low, in a true metal by some tenths of an eV. The 4f electrons of Ho are held in the core, so every transition from or to them is missing.", "The lowest plasmon is taken as the first energy at which ε₁ rises through zero with an ε₂ under 2, or under 5 if that zero is sharp. The strongest peak of energy loss can lie far higher. Over 8 eV ε₁ often grazes zero, so the plasmon can be many eV wide, and another zero could have counted. Its energy hasn't been tested against measurement.", "The remaining notes are on the crystal's structure and ground state.", "Ho is calculated as trivalent, with its 4f electrons held in the core, so their moment and levels are left out. Its PAW file is pslibrary's, regenerated with an added f projector that was set by agreement with VASP.", "The ground state's values with spin–orbit coupling are our DFT code's without it, plus the changes that VASP finds in r²SCAN, since our DFT code can't add it with our PAW files that hold 4f electrons in the core."], "caution": "The crystal's structure or ground state is in some doubt; see the notes after the results.", "structure": {"cell": {"a": 3.697, "b": 10.863, "c": 4.606}, "sites": [["Ho", "4c", 0, 0.1384, 0.25], ["Au", "4c", 0, 0.4113, 0.25]], "relaxed_in": "r²SCAN", "starting_structure": "a calculated one from the Materials Project"}, "values": {"unscreened_plasma_energy_of_free_electrons_eV": 4.02, "least_unscreened_plasma_energy_over_polarisations_eV": 3.78, "polarisation_of_plasmon_and_onset": "along a", "lowest_plasmon_eV": 13.29, "interband_onset_eV": null, "reflectance_percent": {"450 nm": 57, "550 nm": 60, "633 nm": 66, "650 nm": 66}, "permittivity_at_633_nm": {"ε1": -11, "ε2": 15}, "interband_ε2": {"0.5 eV": 69, "0.75 eV": 52, "1 eV": 40, "1.25 eV": 35, "1.5 eV": 23, "2 eV": 14, "3 eV": 4.2, "5 eV": 6.4}, "plasmonic_quality_−ε1/ε2_at_633_nm": 0.7, "colour_CIELAB": {"L*": 83, "a*": 0, "b*": 5, "C*": 5}, "sunlight_absorbed_by_an_opaque_piece_percent": 36, "daylight_through_a_10_nm_film_percent": 33, "width_of_hyperbolic_range_eV": 0.0, "absorption_of_a_small_sphere_in_water_um2_per_um3": {"400 to 700 nm": 31, "700 to 1350 nm": 4.8}, "mean_interband_ε2_from_800_to_2500_nm": 43}, "ground_state": {"method": "r²SCAN", "program": "our DFT code", "energy_above_hull_meV_per_atom": 0, "magnetic_order_without_4f_moments": "none"}, "notes_on_the_results": {"notes": ["The free electrons' plasma energy is 4.02 eV (4.2 along a, 3.8 along b and 4.0 along c). The plasmon is given for light polarised along a, where the crystal conducts best. That polarisation's ε₁ first rises through zero at 3.88 eV, but with an ε₂ of 4.1 that is too damped to count as a plasmon. With such a loss a zero counts only if its width is under a fifth of its energy, and this one's width is 1.74 eV. The lowest zero that is sharp, or has little loss, is the plasmon at 13.29 eV.", "Up to 8 eV, the mean ε₂ of the transitions between bands has a local peak of 7.1 at 5.6 eV. For light polarised along a, the ε₂ of the transitions between bands is already over 1 at 0.3 eV, the lowest energy that is looked at, so no onset is given. A clear window, in which it stays under 1 just above the plasmon, is looked for only where the plasmon lies under 5 eV.", "At 633 nm, depending on the polarisation, it reflects 69% along a, 68% along b and 59% along c, a contrast of 9 points by the unrounded values.", "Between 0.5 and 5 eV, a small sphere of it in water absorbs with its most prominent peak at 2.99 eV, where its cross-section for each volume is 62 μm² per μm³ and ε is −3.3 + 3.3i for the polarisation that absorbs most. The sphere's plasmon needs ε₁ near −3.5 and a small ε₂.", "From 5.72 eV to 7.36 eV, ε₁ is negative for one polarisation and positive for another, and that is the widest of several such stretches. But to count as hyperbolic it has to be larger in size than ε₂ in both, and no such range is 0.05 eV wide. Within that stretch it comes nearest at 7.12 eV, where ε is 0.93 + 4.8i along a, −0.13 + 7.0i along b and −1.9 + 5.4i along c.", "The remaining notes are on the crystal's structure and ground state.", "Only estimates put some other structures of this formula higher, so one may still be lower. They rest partly on a stored DFT result in VASP's r²SCAN, shifted by a fit to the scale of our DFT code's r²SCAN, and partly on a structure that a learned potential relaxed, and DFT didn't."]}, "run_times": {"this_property": ["Our DFT code, r²SCAN single point with independent-particle optics (4 atoms, 648 k-points, 37 empty bands): 14 min on 4 vCPUs (AMD EPYC)."]}}